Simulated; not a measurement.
{"formula": "PtCu2", "space_group": "I4_1/amd", "property": "plasma frequency and Fermi velocity", "method": {"name": "r²SCAN", "program": "The DFT code and BoltzTraP2 26.3.1", "known_error": "In our tests on 28 metals, its plasma frequencies missed the measured ones by 13% in the median and were mostly too high, most of all in the magnets Fe and FeSn, at 1.7 and 2.6 times the measured."}, "notes": ["BoltzTraP2 interpolated the bands from 2299 irreducible k-points. The sums over the Fermi surface are at 300 K, without spin–orbit coupling. The plasma frequency is Drude's, unscreened. All electrons are taken to have one mean free path λ, which isn't calculated. Correlations that make electrons heavier are left out."], "values": {"plasma_frequency_eV": 4.86, "rms_fermi_velocity_1e5_m_per_s": 4.4, "resistivity_times_mean_free_path_1e-16_ohm_m2": 12.0, "lowest_plasma_frequency_eV": 4.07, "highest_plasma_frequency_eV": 5.21, "resistivity_times_mean_free_path_along_best_axis_1e-16_ohm_m2": 10.6, "resistivity_times_mean_free_path_along_worst_axis_1e-16_ohm_m2": 16.3}, "structure": {"origin_choice": 2, "cell": {"a": 3.703, "c": 22.484}, "sites": [["Pt", "8e", 0, 0.25, 0.2944], ["Cu", "8e", 0, 0.25, 0.1246], ["Cu", "8e", 0, 0.25, 0.793]], "relaxed_in": "r²SCAN", "starting_structure": "a calculated one from the Alexandria database"}, "ground_state": {"method": "r²SCAN", "program": "dft", "energy_above_hull_meV_per_atom": 8, "magnetic_order": "none"}, "notes_on_the_results": {"notes": ["The plasma frequency is 5.21 eV in the ab plane and 4.07 along c, with a root mean square of 4.86. On their own k-mesh, these sums have 0.60 states per eV and atom at the Fermi level.", "The resistivity times λ is 10.6 × 10⁻¹⁶ Ω m² in the ab plane and 16.3 along c, with a harmonic mean of 12.0."]}, "run_times": {"this_property": ["r²SCAN single point with band energies (12 atoms, 288 k-points, bands at 72 k-points): 15 s on 4 vCPUs (AMD EPYC).", "r²SCAN single point with band energies, 12 runs (12 atoms, 288 k-points): from 13 s (bands at 429 k-points) to 56 s (bands at 574 k-points) on 16 vCPUs, summing to 6.1 min.", "BoltzTraP2, band interpolation and Boltzmann transport, 5 runs (12 atoms, 9 bands): from 9 s (72 irreducible k-points) to 58 s (2,299 irreducible k-points) on 4 vCPUs (AMD EPYC), summing to 1.8 min.", "Together these used 1.8 vCPU-hours."]}}